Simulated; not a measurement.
{"material": "amorphous SiO₂/largely crystalline HfO₂ with an oxide layer of 75% Mg and 25% Sr", "family": "dipole layers between amorphous silica and largely crystalline hafnia", "design": {"dopant": "Sr", "codopant": "Mg", "share": 75}, "added_cations_1e14_per_cm2": {"Mg": 5.44, "Sr": 1.81}, "method": "Learned potentials made this structure. NEP89 quenched the two films, and PET-MAD relaxed them, and then, with every mass set to 25 u, melted the middle of the stack at 5000 K, held it at 3200 K for 4.5 ps, cooled it to 1400 K in 9 ps and then to 100 K, and relaxed it. r²SCAN at 500 eV (PAW, Γ point, dipole correction) then relaxed it for up to 12 steps, towards 0.12 eV/Å. Atoms tagged 0 stayed where the potentials put them, and those tagged 2 moved as one body. The undoped stacks' and crystalline oxides' values were calculated beforehand in the DFT code, with the same PAW files. A threshold shift is the vacuum step of a blank, which is the same stack with a layer of HfO₂, less this stack's.", "check_against_measurements": "This method missed its check: for six elements, differences between mean shifts were 0.32 V off, where 0.25 was allowed and predicting no change gives 0.44. That supports a large change's direction, and not its size. The other quantities are unchecked. Measured with Sr alone, in other stacks: the most negative of five caps of unknown dose (Kirsch et al., Applied Physics Letters, 2008), whose shifts were 0.25 to 0.6 V in size (Sivasubramani et al., VLSI Symposium 2007).", "limits": "There is no silicon channel, gate metal or fixed charge, and the layer was put at the interface by hand. The potentials have no explicit long-range electrostatics. PET-MAD's energies favour large dipoles more than r²SCAN's do, so it probably exaggerates differences between layers. The slab's free faces can set its gap. The melt's height is fixed by an assumed volume for each oxide, which the added thickness mostly repeats.", "note": "This is one small glass. Its step scatters from glass to glass by 0.6 to 1.2 V, depending on the layer, so only the mean of many is a prediction. A state's shares are as the DFT code divides it among the atoms, and another division would give other shares.", "zero_of_the_shifts": "The blank only adds HfO₂ to HfO₂, which should shift nothing, yet its vacuum step lies 0.26 ± 0.05 V from that of the stack with no layer, for an unknown cause. So the zero of these shifts is unsure by about that much, and those from the blank were mostly more negative than the measured ones.", "threshold_shift_of_all_cells_V": {"mean": -0.595, "standard_error": 0.08, "cells": 128, "mean_from_the_stack_with_no_layer": -0.33}, "r2SCAN": {"vacuum_step_hafnia_less_silica_eV": -0.528, "slab_gap_eV": 4.476, "highest_filled_state_shares": {"Si": 0.0, "O": 0.96, "Hf": 0.04, "Mg": 0.0, "Sr": 0.0}, "lowest_empty_state_shares": {"Si": 0.0, "O": 0.39, "Hf": 0.59, "Mg": 0.01, "Sr": 0.0}, "threshold_shift_V": -1.554, "largest_force_left_eV_per_angstrom": 0.065, "dopants": {"Mg": {"effective_coordination_number": 3.91, "oxygen_bond_angstrom": 1.979, "share_of_its_oxygens_on_Si": 0.58, "share_of_its_oxygens_on_Hf": 0.47}, "Sr": {"effective_coordination_number": 6.35, "oxygen_bond_angstrom": 2.566, "share_of_its_oxygens_on_Si": 0.62, "share_of_its_oxygens_on_Hf": 0.38}}, "Si_O_Si_bridges": 39, "oxygens_on_one_Si": 18, "O_O_bonds": 0}, "structure_from_the_learned_potentials": {"cell_angstrom": [10.5, 10.5, 28.0], "elements": "Si Si Si O O Si O Si O O O O O Si O Si O Si O O O Si O O Si O O O O O Si Si Si O Si Si O Si O O O O Si O Si O O O O O Si Si O O O Si Si O O O Si O O Si O O O O O O O O Hf O O O Hf O O O O O O O O O O O Hf Hf O O O O Hf O Hf Hf Hf Hf Hf O O O O Hf O Hf O Hf Hf O O O O Hf O O Hf O Hf Hf Hf O O Hf Hf O Hf Hf O O O O Hf O O O O O O O O O O O Mg O O O Mg Mg Sr Sr Mg O Mg Mg O O", "tags": "1000001001111010101000100000111111001100000110100011111111101111011010001222122122122221111112211121212112121222112111222112211122122121112212211111111111111111", "positions_angstrom": [[7.98, 4.69, 17.082], [4.351, 6.326, 8.696], [2.448, 8.462, 7.848], [2.838, 4.144, 6.007], [7.627, 9.33, 5.15], [5.653, 1.527, 7.597], [5.005, 0.891, 8.99], [7.677, 0.293, 5.844], [6.146, 0.677, 6.278], [2.586, 2.52, 12.413], [9.882, 10.136, 14.205], [2.232, 3.874, 10.143], [5.319, 7.259, 12.213], [7.079, 5.138, 5.95], [5.278, 0.533, 15.163], [1.261, 4.443, 6.257], [6.035, 4.85, 11.247], [0.442, 7.311, 6.198], [4.494, 9.148, 10.508], [1.574, 8.473, 6.464], [0.241, 3.421, 5.456], [9.214, 2.897, 5.772], [2.113, 10.036, 15.663], [8.537, 1.519, 5.113], [8.112, 7.9, 5.78], [5.745, 7.101, 8.538], [7.882, 7.853, 7.401], [10.353, 6.924, 7.649], [10.098, 3.655, 9.857], [7.886, 8.406, 14.56], [0.277, 7.342, 9.2], [8.466, 9.612, 13.594], [8.619, 7.73, 11.098], [0.694, 5.982, 9.958], [7.291, 6.694, 8.39], [4.309, 4.074, 6.686], [5.157, 9.809, 12.916], [5.755, 0.669, 13.605], [3.362, 9.729, 8.196], [4.557, 2.524, 6.998], [8.149, 4.062, 5.388], [8.451, 0.153, 7.262], [8.473, 1.536, 8.13], [9.819, 8.217, 10.138], [3.888, 10.325, 9.603], [7.405, 5.312, 7.542], [1.501, 8.383, 9.126], [3.285, 7.091, 7.762], [7.002, 2.208, 8.2], [9.685, 7.836, 5.345], [4.437, 8.632, 12.077], [9.708, 2.355, 10.71], [7.796, 6.877, 9.902], [3.964, 6.22, 10.249], [0.448, 1.498, 11.24], [1.914, 1.166, 11.863], [9.691, 3.733, 13.38], [8.889, 1.381, 9.692], [1.722, 0.153, 13.094], [4.376, 4.826, 8.12], [4.801, 5.822, 11.626], [9.36, 4.005, 16.701], [3.798, 4.906, 12.489], [0.94, 4.448, 9.449], [0.984, 4.418, 7.877], [2.896, 0.698, 10.568], [2.962, 8.291, 12.589], [9.368, 2.627, 7.37], [10.166, 2.456, 14.184], [7.318, 6.586, 5.215], [1.026, 5.926, 5.62], [5.529, 4.662, 5.76], [6.231, 9.535, 18.726], [3.847, 6.239, 21.064], [6.334, 0.993, 22.823], [3.847, 9.739, 21.066], [4.404, 4.502, 16.947], [6.377, 6.24, 20.866], [1.13, 6.235, 20.887], [3.705, 4.468, 15.207], [6.334, 4.491, 22.821], [3.535, 0.985, 22.884], [2.645, 0.423, 18.183], [8.774, 7.987, 22.887], [1.089, 4.486, 22.844], [6.334, 7.996, 22.816], [9.104, 2.732, 21.072], [5.572, 0.896, 19.179], [3.697, 7.701, 17.221], [3.649, 0.813, 16.517], [2.262, 8.089, 18.541], [5.2, 4.528, 19.167], [2.75, 5.604, 17.659], [6.376, 9.746, 20.862], [2.386, 6.236, 22.467], [7.869, 6.32, 16.94], [9.143, 7.915, 17.623], [6.276, 2.754, 18.658], [10.222, 0.984, 21.367], [0.791, 1.068, 14.985], [7.627, 9.737, 22.451], [10.341, 7.929, 19.288], [1.131, 9.737, 20.886], [5.286, 2.036, 12.945], [0.338, 7.384, 14.249], [2.386, 2.735, 22.466], [6.536, 3.985, 16.736], [10.219, 4.484, 21.369], [8.065, 1.948, 18.163], [7.627, 6.237, 22.454], [2.386, 9.736, 22.467], [9.103, 9.735, 21.07], [7.799, 4.557, 18.765], [2.617, 2.004, 15.27], [6.379, 2.735, 20.864], [1.153, 6.26, 18.752], [0.498, 4.616, 13.068], [7.372, 0.351, 13.738], [7.627, 2.734, 22.453], [3.534, 7.986, 22.883], [4.965, 4.489, 21.348], [1.129, 9.869, 18.736], [6.48, 6.263, 18.787], [1.131, 2.731, 20.885], [3.85, 2.738, 21.068], [1.779, 8.668, 14.162], [9.902, 2.822, 18.324], [4.561, 2.505, 17.39], [4.964, 7.99, 21.345], [4.966, 0.989, 21.347], [10.338, 0.948, 19.247], [1.09, 7.988, 22.844], [8.773, 4.484, 22.885], [0.143, 4.502, 19.205], [10.22, 7.987, 21.369], [0.054, 6.553, 17.145], [7.589, 9.659, 17.187], [7.631, 7.93, 19.023], [1.09, 0.988, 22.844], [8.776, 0.983, 22.886], [0.058, 1.669, 16.778], [9.104, 6.236, 21.075], [3.533, 4.488, 22.882], [5.076, 7.911, 19.216], [10.294, 9.498, 17.235], [8.907, 3.102, 11.961], [6.432, 9.412, 15.617], [8.729, 6.547, 12.14], [2.907, 7.526, 15.441], [8.36, 9.084, 12.013], [2.019, 4.402, 11.992], [9.018, 0.462, 17.223], [1.397, 5.437, 15.328], [4.497, 2.94, 10.688], [3.804, 3.067, 13.884], [5.245, 6.399, 17.134], [8.998, 6.72, 14.051], [7.752, 4.877, 12.031], [4.894, 9.375, 17.049], [8.52, 4.714, 13.921]]}, "structure_after_r2SCAN": {"cell_angstrom": [10.5, 10.5, 28.0], "elements": "Si Si Si O O Si O Si O O O O O Si O Si O Si O O O Si O O Si O O O O O Si Si Si O Si Si O Si O O O O Si O Si O O O O O Si Si O O O Si Si O O O Si O O Si O O O O O O O O Hf O O O Hf O O O O O O O O O O O Hf Hf O O O O Hf O Hf Hf Hf Hf Hf O O O O Hf O Hf O Hf Hf O O O O Hf O O Hf O Hf Hf Hf O O Hf Hf O Hf Hf O O O O Hf O O O O O O O O O O O Mg O O O Mg Mg Sr Sr Mg O Mg Mg O O", "tags": "1000001001111010101000100000111111001100000110100011111111101111011010001222122122122221111112211121212112121222112111222112211122122121112212211111111111111111", "positions_angstrom": [[7.911, 3.96, 17.112], [4.351, 6.326, 8.696], [2.448, 8.462, 7.848], [2.838, 4.144, 6.007], [7.627, 9.33, 5.15], [5.653, 1.527, 7.597], [5.05, 0.833, 8.99], [7.677, 0.293, 5.844], [6.146, 0.677, 6.278], [2.652, 2.252, 12.473], [9.877, 9.734, 14.268], [2.337, 3.733, 10.135], [5.507, 7.065, 12.108], [7.079, 5.138, 5.95], [5.23, -0.1, 15.208], [1.261, 4.443, 6.257], [6.116, 4.643, 11.158], [0.442, 7.311, 6.198], [4.592, 8.982, 10.413], [1.574, 8.473, 6.464], [0.241, 3.421, 5.456], [9.214, 2.897, 5.772], [2.072, 9.536, 15.626], [8.537, 1.519, 5.113], [8.112, 7.9, 5.78], [5.745, 7.101, 8.538], [7.882, 7.853, 7.401], [10.353, 6.924, 7.649], [10.23, 3.531, 9.919], [7.908, 7.963, 14.55], [0.331, 7.254, 9.211], [8.461, 9.239, 13.664], [8.649, 7.503, 11.126], [0.808, 5.895, 9.934], [7.291, 6.694, 8.39], [4.309, 4.074, 6.686], [5.306, 9.579, 12.78], [5.818, 0.284, 13.729], [3.362, 9.729, 8.196], [4.557, 2.524, 6.998], [8.149, 4.062, 5.388], [8.451, 0.153, 7.262], [8.473, 1.536, 8.13], [9.876, 8.034, 10.228], [3.974, 10.218, 9.598], [7.405, 5.312, 7.542], [1.502, 8.358, 9.126], [3.285, 7.091, 7.762], [7.002, 2.208, 8.2], [9.685, 7.836, 5.345], [4.581, 8.405, 11.966], [9.826, 2.189, 10.693], [7.795, 6.807, 9.894], [4.01, 6.161, 10.25], [0.541, 1.276, 11.186], [1.963, 0.908, 11.889], [9.779, 3.397, 13.387], [8.929, 1.309, 9.664], [1.743, -0.156, 13.071], [4.376, 4.826, 8.12], [4.898, 5.647, 11.552], [9.274, 3.259, 16.74], [3.902, 4.764, 12.433], [1.05, 4.352, 9.458], [0.984, 4.418, 7.877], [3.003, 0.516, 10.626], [3.14, 8.029, 12.544], [9.368, 2.627, 7.37], [10.3, 2.14, 14.206], [7.318, 6.586, 5.215], [1.026, 5.926, 5.62], [5.529, 4.662, 5.76], [6.19, 8.811, 18.769], [3.791, 5.488, 21.099], [6.278, 0.242, 22.858], [3.791, 8.987, 21.1], [4.341, 3.822, 16.98], [6.321, 5.488, 20.901], [1.074, 5.484, 20.922], [3.689, 3.951, 15.22], [6.277, 3.739, 22.855], [3.479, 0.234, 22.918], [2.585, -0.327, 18.223], [8.718, 7.236, 22.921], [1.033, 3.734, 22.878], [6.278, 7.244, 22.851], [9.048, 1.981, 21.106], [5.494, 0.158, 19.21], [3.682, 7.018, 17.307], [3.605, 0.145, 16.601], [2.194, 7.364, 18.574], [5.143, 3.807, 19.2], [2.685, 4.922, 17.664], [6.32, 8.995, 20.897], [2.33, 5.485, 22.501], [7.806, 5.592, 17.031], [9.078, 7.201, 17.681], [6.209, 2.016, 18.695], [10.165, 0.233, 21.401], [0.774, 0.619, 14.997], [7.571, 8.986, 22.486], [10.273, 7.176, 19.322], [1.075, 8.986, 20.92], [5.356, 1.706, 13.185], [0.465, 6.977, 14.184], [2.33, 1.984, 22.501], [6.462, 3.28, 16.755], [10.162, 3.733, 21.404], [7.975, 1.18, 18.169], [7.571, 5.486, 22.488], [2.33, 8.985, 22.502], [9.047, 8.984, 21.104], [7.735, 3.78, 18.799], [2.615, 1.472, 15.421], [6.322, 1.984, 20.898], [1.076, 5.526, 18.769], [0.566, 4.288, 13.032], [7.422, -0.007, 13.914], [7.57, 1.982, 22.487], [3.478, 7.235, 22.918], [4.909, 3.738, 21.382], [1.057, 9.136, 18.78], [6.434, 5.523, 18.832], [1.075, 1.979, 20.919], [3.793, 1.986, 21.102], [1.934, 8.206, 14.138], [9.799, 2.091, 18.374], [4.502, 1.82, 17.438], [4.908, 7.239, 21.38], [4.91, 0.237, 21.381], [10.273, 0.214, 19.278], [1.034, 7.236, 22.878], [8.717, 3.732, 22.919], [0.077, 3.772, 19.225], [10.164, 7.235, 21.403], [0.002, 5.858, 17.144], [7.549, 8.909, 17.227], [7.572, 7.199, 19.086], [1.034, 0.237, 22.878], [8.72, 0.232, 22.92], [-0.005, 0.99, 16.804], [9.048, 5.485, 21.109], [3.477, 3.737, 22.916], [5.015, 7.19, 19.236], [10.246, 8.767, 17.274], [8.98, 2.811, 11.974], [6.381, 8.766, 15.654], [8.781, 6.254, 12.095], [2.969, 7.032, 15.465], [8.342, 8.812, 12.07], [2.148, 4.155, 12.026], [8.975, -0.262, 17.162], [1.439, 4.986, 15.318], [4.616, 2.698, 10.9], [3.75, 2.432, 14.087], [5.196, 5.689, 17.184], [9.127, 6.366, 13.992], [7.8, 4.586, 12.056], [4.849, 8.707, 17.088], [8.619, 4.388, 13.938]]}, "run_times": ["melt and quench of 2 cells with the learned potential PET-MAD, 64 runs (160 atoms): 2,382 to 5,599 s each on 4 vCPUs (AMD EPYC, Intel Xeon).", "r²SCAN relaxation, 128 runs (160 atoms): 110 to 929 s each on 16 vCPUs (AMD EPYC, Intel Xeon).", "HSE06 single point, 4 runs (160 atoms): 426 to 671 s each on 16 vCPUs (AMD EPYC)."]}